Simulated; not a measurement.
{"formula": "C2H7N7", "space_group": "Pnma", "property": "effective masses", "method": {"name": "r²SCAN+rVV10 without spin–orbit coupling or phonons, as the bare bands' conductivity masses, averaged over each edge's carriers at 300 K", "program": "The DFT code and BoltzTraP2 26.3.1"}, "notes": ["A carrier's mass is the harmonic mean over directions.", "The distance to the next band is the least at one k-point, among the states within 0.1 eV of the edge.", "Values are capped at 50 mₑ. A heavier mass is only rough, and the interpolation's noise can make it far too light.", "Coordinates of k are in the reciprocal axes of the conventional cell.", "The remaining notes are on the crystal's structure and ground state.", "In a crystal of molecules, the gap in r²SCAN+rVV10 was typically 35 to 45% narrower than by G₀W₀ in our tests."], "structure": {"cell": {"a": 13.314, "b": 6.168, "c": 7.444}, "sites": [["C", "4c", 0.0141, 0.25, 0.1562], ["C", "4c", 0.0879, 0.25, 0.3066], ["H", "4c", 0.0514, 0.25, 0.0263], ["H", "4c", 0.1021, 0.25, 0.5791], ["H", "4c", 0.2077, 0.25, 0.1401], ["H", "4c", 0.2359, 0.25, 0.3731], ["H", "4c", 0.4783, 0.25, 0.0039], ["H", "8d", 0.0338, 0.6068, 0.8344], ["N", "4c", 0.0539, 0.25, 0.4722], ["N", "4c", 0.1846, 0.25, 0.2711], ["N", "4c", 0.2186, 0.25, 0.7319], ["N", "4c", 0.2542, 0.25, 0.8966], ["N", "4c", 0.2954, 0.25, 0.62], ["N", "4c", 0.3527, 0.25, 0.8862], ["N", "4c", 0.3786, 0.25, 0.7152]], "relaxed_in": "r²SCAN+rVV10", "starting_structure": "a measured one from the Crystallography Open Database"}, "values": {"electron_mass_mₑ": 3.6, "electron_masses_by_direction_mₑ": {"along c": 2.4, "along b": 4.0, "along a": 6.1}, "electron_density_of_states_mass_mₑ": 4.9, "effective_density_of_conduction_states_at_300_K_per_cm3": 2.7e+20, "conduction_bottom_at": "zone-boundary point k = (0, 0, 0.5)", "distance_to_the_next_conduction_band_eV": 0.0, "hole_mass_mₑ": 7.3, "hole_masses_by_direction_mₑ": {"along b": 2.5, "along c": "over 50", "along a": "over 50"}, "hole_density_of_states_mass_mₑ": 14, "effective_density_of_valence_states_at_300_K_per_cm3": 1.3e+21, "valence_top_at": "zone-boundary point k = (0, 0, 0.5)", "distance_to_the_next_valence_band_eV": 0.0}, "ground_state": {"method": "r²SCAN+rVV10", "program": "dft", "energy_above_hull_meV_per_atom": 190, "magnetic_order": "none"}, "notes_on_the_results": {"notes": ["Two bands meet at the conduction bottom, to within 5 meV.", "Holes, whose edge lies at the zone-boundary point k = (0, 0, 0.5): 2.45 mₑ along b, 970 along c and 6100 along a, with a harmonic mean of 7.34. Their density-of-states mass, with all bands and valleys, is 13.9 mₑ. Two bands meet at the edge, to within 5 meV.", "The remaining notes are on the crystal's structure and ground state.", "Its volume ends 9% smaller and its cell's b ends 7% shorter than in the measured structure from which it began. The calculation leaves out thermal and zero-point expansion."], "on_the_method": {"known_error": "We have no test on crystals of molecules or on bands as narrow as its electrons' and holes', whose masses depend strongly on the functional, and whose real carriers often hop as small polarons."}}, "run_times": {"this_property": ["r²SCAN+rVV10 single point with band energies, 6 runs (64 atoms, 18 k-points): from 7 s (bands at 1 k-point) to 49 s (bands at 320 k-points) on 16 vCPUs (AMD EPYC), summing to 2.5 min.", "BoltzTraP2, band interpolation and Boltzmann transport (64 atoms, 12 bands, 203 irreducible k-points): 4 s on 4 vCPUs (Intel Xeon).", "Together these used 40 vCPU-minutes."]}}